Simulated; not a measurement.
{"formula": "BaIn3Bi2", "space_group": "C2/m", "property": "band gap", "method": {"name": "HSE06, without phonons or spin–orbit coupling, but for the values that name the coupling", "program": "dft", "known_error": "In our tests HSE06 closed several narrow gaps, of up to 0.3 eV, and an optical one of 0.75 eV. A zero can also be false where the real crystal has a lower symmetry."}, "values": {"band_gap_eV": 0.0, "band_gap_with_spin_orbit_eV": 0.0}, "structure": {"cell": {"a": 16.9, "b": 5.756, "c": 9.563, "beta": 123.66}, "sites": [["Ba", "4i", 0.1462, 0, 0.0977], ["In", "4i", 0.0413, 0, 0.3606], ["In", "4i", 0.2735, 0, 0.5526], ["In", "4i", 0.3992, 0, 0.3661], ["Bi", "4i", 0.1804, 0, 0.7569], ["Bi", "4i", 0.4849, 0, 0.8199]], "relaxed_in": "r²SCAN+rVV10", "starting_structure": "a calculated one from the Alexandria database"}, "ground_state": {"method": "r²SCAN+rVV10", "program": "dft", "energy_above_hull_meV_per_atom": 60, "band_gap_eV": 0.0, "band_gap_with_spin_orbit_eV": 0.0, "magnetic_order": "none"}, "notes_on_the_results": {"notes": ["When HSE06 is made self-consistent with spin–orbit coupling, there is still no gap."]}, "run_times": {"this_property": ["HSE06 single point with band energies (12 atoms, 45 k-points, bands at 13 k-points): 26 s on 16 vCPUs (AMD EPYC).", "r²SCAN+SOC single point with band energies (12 atoms, 72 k-points, with a search for the band edges over many further k-points): 41 s on 16 vCPUs (AMD EPYC).", "HSE06+SOC single point with band energies (12 atoms, 45 k-points, bands at 4 k-points): 5.2 min on 32 vCPUs (Intel Xeon).", "r²SCAN single point (12 atoms, 24 k-points): 8 s on 4 vCPUs (Intel Xeon).", "r²SCAN single point (12 atoms, 270 k-points): 20 s on 16 vCPUs (Intel Xeon).", "r²SCAN single point with band energies (12 atoms, 135 k-points, bands at 164 k-points): 31 s on 16 vCPUs (Intel Xeon).", "Together these used 3.3 vCPU-hours."]}}